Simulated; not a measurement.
{"title": "F₂ breaking its F–F bond, on bare monoclinic HfO₂(001)", "sort": "an etchant's dissociation", "process": "chemical etching, by neutral molecules or atoms in a vacuum, with no ions, light or solvent", "equation": "the surface + F₂(g) → F (on 1 Hf and 1 O) + F (on 2 Hf)", "notation": "A star marks an atom that is bound to the rest of the solid, a dot a dangling bond, and (g) one molecule or atom in the gas.", "surface": "bare monoclinic HfO₂(001).", "molecules": ["F₂, fluorine"], "series": [{"series": "A molecule breaks one of its bonds on a bare surface (the surface: bare monoclinic HfO₂(001))", "what_changes": "the etchant", "here": "F₂"}, {"series": "A molecule breaks one of its bonds on a bare surface (the etchant: F₂)", "what_changes": "the surface and its site", "here": "bare monoclinic HfO₂(001)"}], "method": {"slab": "The slab was cut from the bulk crystal, with 4 trilayers, of which the lowest is held. Its back is bare and relaxed. For this record DFT relaxed all but the 24 held atoms of the slab's 96 (Hf₃₂O₆₄), in a periodic cell of 10.18 by 10.37 Å at 90° (1.06 nm²) that is 25 Å high.", "dft": "Plane-wave PAW DFT, with a cutoff of 570 eV (around which the plane waves fade out), the Γ point alone, Gaussian smearing of 0.01 eV and a dipole correction. Each gas is one molecule in a box, at the same cutoff. Structures were converged on r²SCAN+rVV10's own forces, to 0.03 eV/Å unless a doubt says otherwise, by our optimiser, in which a learned potential only chooses the next point. Each energy is then a single point with a search for lower electronic states, magnetic ones included. The values in HSE06-D3(BJ), rev-vdW-DF2, RPBE and ωB97M-V are such single points on r²SCAN+rVV10's structures, and not those methods' own minima or saddles. RPBE has no dispersion term, so can put a state that dispersion binds, as it does a large adsorbed molecule, far too high.", "search": "Paths were searched with the potential PET-MAD (PET-MAD-S 1.6, learned from r²SCAN without spin), with D3(BJ) added. From 9 choices of reacting atoms it relaxed 80 poses with the bonds half made, tried to climb from 16 of them to saddles, and drove the bonds from 10 other starts, and found 10 paths, repeats included. One of the lowest paths was then tried in DFT. A lower path, or another reaction altogether, may exist. Any barrier between the gas and the path's start wasn't searched for in DFT. Beside those counts, a second search from 40 new starts, with another learned potential, offered DFT no further path. The lowest product was sought from poses of the whole gas, and then by 657 relaxations in another learned potential, with the fragments set down at random sites or as in like cases' products. DFT relaxed 5 of the forms that those searches gave. The times that are listed leave out those searches' runs on the potentials.", "zero_point_terms": "They are harmonic, from the vibrations of 11 atoms at and around the reacting bonds, with all the others held.", "warnings": "The optimiser's points go through the program's interface for dynamics, which can warn of a trajectory's energy whenever the search jumps to an unrelated structure. A real change of electronic state at a given structure shows against its single point, and is then listed as a doubt."}, "known_errors": ["This sort of step hasn't been checked against measurements. Where 17 saddles from the same search were set against experiments, mostly for small molecules on silicon and metals, r²SCAN+rVV10's energy from the gas was off by 0.38 eV on average (70% of their mean size), and too low in 16.", "In a random 44 steps with a whole barrier, a harder search from another seed moved that by a mean 0.04 eV (3%), and lowered no highest saddle by over 0.05 eV, but in two it found only a barrier 0.3 or 0.5 eV (5 or 48%) higher. Of eight with a partial or stray path, it lowered one by 1.05 eV (75% of those barriers' mean). Of 11 with no barrier, it gave a saddle in one. ", "Energies are electronic ones, extrapolated to no smearing, with no zero-point, thermal or entropy terms and no spin–orbit coupling. They hold for this slab and coverage, and the slab's size wasn't varied for this case."], "doubts": ["Some of these results are doubtful; see the notes after them."], "reacting_bonds": {"mechanism_searched": "One F–F bond parts. The halves were drawn towards open atoms of the surface, but are free to end anywhere, or to part further.", "site_and_mechanism": "with F drawn to Hf and F to O", "bonds_to_break": ["F97–F98"], "pairs_that_the_search_drew_together": ["Hf81–F97", "O89–F98"]}, "outcome": "No barrier was found along this path. DFT followed it downhill to the reacted state. It starts 0.09 eV below the reactants apart, with the gas's nearest atom 3.0 Å from one of the surface's. The lowest product found with no halogen in an anion's site and no new bond between anions is 2 F (each on 2 Hf), which leaves two unpaired electrons on the surface's anions. DFT also met a lower product, in which the surface's O89 and O91 have bonded, for a reaction energy of -6.70 eV in r²SCAN+rVV10.", "values": [{"quantity": "barrier from the path's start to its end", "definition": "No saddle was found, in r²SCAN+rVV10. The other methods didn't test that.", "eV": {"r²SCAN+rVV10": 0.0}}, {"quantity": "reaction energy", "definition": "The energy of the path's end less that of the reactants apart. It's negative where the step releases energy. The product is the minimum in which this path ends, and may not be the lowest.", "eV": {"r²SCAN+rVV10": -4.07, "HSE06-D3(BJ)": -3.77, "rev-vdW-DF2": -3.66, "RPBE": -2.94, "ωB97M-V": -3.99}, "agreement": "The slab's 4 methods with dispersion agree on the sign, and span 0.41 eV, or 10% of r²SCAN+rVV10's value. RPBE, without dispersion, has the same sign as r²SCAN+rVV10.", "zero_point_term_to_add_eV": {"r²SCAN+rVV10": 0.05}}, {"quantity": "reaction energy to the lowest product found", "definition": "The energy of the same bond's splitting, to the lowest product of a separate search over sites and conformers, which a learned potential proposed and DFT relaxed. No path to that product was calculated. This case's series take this value. In it F97 is bonded to Hf86 and Hf81; F98 is bonded to Hf88 and Hf83.", "eV": {"r²SCAN+rVV10": -5.58, "HSE06-D3(BJ)": -5.17, "rev-vdW-DF2": -4.62, "RPBE": -3.76}, "agreement": "The slab's 3 methods with dispersion agree on the sign, and span 0.96 eV, or 17% of r²SCAN+rVV10's value. RPBE, without dispersion, has the same sign as r²SCAN+rVV10."}], "states": {"about": "All of these are r²SCAN+rVV10's, unless a key names another method. An atom's number is its place in the cell, and a bonded neighbour is any atom within about 1.3 times the sum of the covalent radii, which at a saddle can be a mere contact. Energies count from the surface before the step, with any arriving gas far away. A slab's gap and edges are those of the whole thin slab at its k-points, surface states and underside included, so they aren't the material's own. Where a molecule has no bound empty level, its LUMO is a state of its box. The dipole is the whole cell's, and is positive where its positive end is on top.", "in_order": [{"state": "the surface before the step", "is": "a minimum", "bonded_neighbours_Å": {"Hf81": "O89 1.99, O79 2.01, O93 2.05, O73 2.11, O65 2.19, O69 2.52", "O89": "Hf81 1.99, Hf88 2.08"}, "bader_charges_e": {"Hf81": 2.67, "O89": -1.32}, "gap_eV": {"r²SCAN+rVV10": 4.24, "HSE06-D3(BJ)": 5.33}, "band_edges_from_the_vacuum_eV": {"r²SCAN+rVV10": {"highest_filled": -7.39, "lowest_empty": -3.15}, "HSE06-D3(BJ)": {"highest_filled": -8.09, "lowest_empty": -2.75}}, "dipole_e_Å": 0.0}, {"state": "the arriving gas", "is": "a molecule of F₂", "lengths_Å": {"F97–F98": 1.4}, "bonded_neighbours_Å": {"F97": "F98 1.40", "F98": "F97 1.40"}, "bader_charges_e": {"F97": 0.0, "F98": 0.0}, "homo_lumo_gap_eV": {"r²SCAN+rVV10": 4.73, "HSE06-D3(BJ)": 7.19}}, {"state": "the path's start", "is": "no minimum, but the point from which DFT's free relaxation began, as the potential's search placed it", "energy_eV": -0.09, "lengths_Å": {"F97–F98": 1.4, "Hf81–F97": 3.97, "O89–F98": 3.12}}, {"state": "the path's end", "is": "a minimum", "energy_eV": -4.07, "lengths_Å": {"F97–F98": 2.67, "Hf81–F97": 4.15, "O89–F98": 2.69}, "bonded_neighbours_Å": {"Hf81": "O89 2.01, O93 2.05, O79 2.06, O65 2.18, O73 2.22, F98 2.23", "O89": "Hf81 2.01, Hf88 2.01", "F97": "O94 1.49, Hf82 2.31", "F98": "Hf86 2.01, Hf81 2.23"}, "bader_charges_e": {"Hf81": 2.73, "O89": -1.3, "F97": -0.28, "F98": -0.75, "sum over the atoms from the gas": -1.03}, "gap_eV": {"r²SCAN+rVV10": 2.73, "HSE06-D3(BJ)": 4.34}, "dipole_e_Å": -0.02, "other_bonds_since_the_reactants": "Hf81–F98, Hf82–F97, Hf86–F98 and O94–F97 formed"}]}, "structures": {"about": "Positions in Å of the reacting groups and the atoms that hold them, with the vacuum along +z. The minima and saddles are r²SCAN+rVV10's. The slab is periodic in its plane, so two bonded atoms may be printed a cell apart.", "the path's start": "O65 0.81 3.60 12.95; O69 2.85 1.23 13.34; O73 3.14 3.90 13.94; O79 0.14 1.52 14.27; Hf81 1.57 2.80 14.84; Hf82 1.58 7.98 14.84; Hf86 3.97 5.43 15.04; Hf88 -1.13 5.43 15.04; O89 0.38 4.16 15.67; O93 2.73 1.51 15.94; O94 2.73 6.69 15.94; F97 1.50 4.37 18.48; F98 0.72 3.23 18.62", "the path's end": "O65 0.86 3.68 13.04; O69 2.90 1.19 13.30; O73 3.27 3.85 13.81; O79 0.18 1.63 14.33; Hf81 1.58 2.99 14.97; Hf82 1.53 8.03 14.74; Hf86 4.16 5.13 15.08; Hf88 -1.24 5.48 15.05; O89 0.16 4.20 15.73; O93 2.67 1.52 15.90; O94 3.12 7.04 15.97; F97 1.82 6.78 16.66; F98 2.78 4.32 16.30"}, "notes_on_the_results": {"doubts": ["The program warned of the electronic state or energy of the lowest product (changed order)."]}, "run_times": ["search for the step's paths with the learned potential PET-MAD and D3(BJ) (98 atoms): 1,338 s on 16 vCPUs (AMD EPYC).", "starts for a second search with the learned potential PET-MAD and D3(BJ) (98 atoms): 415 s on 8 vCPUs (AMD EPYC).", "searches for saddles and their ends with a learned potential, and not DFT (98 atoms): 137 s on one shared H100.", "r²SCAN+rVV10 relaxation, with the learned potential PET-MAD choosing the steps, 10 runs (96 to 98 atoms): 70 to 945 s each on 16 vCPUs (AMD EPYC, AMD EPYC 9755, Intel Xeon 6975P-C, Intel Xeon Platinum 8375C, Intel Xeon Platinum 8488C).", "r²SCAN+rVV10 single point, with a search for lower electronic states, 12 runs (96 to 98 atoms): 109 to 991 s each on 16 vCPUs (AMD EPYC, Intel Xeon 6975P-C).", "r²SCAN+rVV10 relaxation of a molecule in the DFT code, with the learned potential PET-MAD choosing the steps (2 atoms): 16 s on 8 vCPUs (AMD EPYC).", "r²SCAN+rVV10 single point of a molecule in the DFT code, with a search for lower electronic states (2 atoms): 18 s on 8 vCPUs (AMD EPYC).", "r²SCAN+rVV10 search for saddles and their ends in the DFT code, with the learned potential PET-MAD choosing the steps (98 atoms): 315 s on 16 vCPUs (Intel Xeon).", "rev-vdW-DF2 single point, with a search for lower electronic states, 3 runs (96 to 98 atoms): 45 to 262 s each on 16 vCPUs (AMD EPYC, Intel Xeon 6975P-C).", "RPBE single point, with a search for lower electronic states, 3 runs (96 to 98 atoms): 33 to 241 s each on 16 vCPUs (AMD EPYC, Intel Xeon, Intel Xeon Platinum 8488C).", "HSE06-D3(BJ) single point, with a search for lower electronic states (98 atoms): 23 s on one H100.", "rev-vdW-DF2 single point of a molecule in the DFT code, with a search for lower electronic states (2 atoms): 8 s on 8 vCPUs (AMD EPYC).", "RPBE single point of a molecule in the DFT code, with a search for lower electronic states (2 atoms): 5 s on 8 vCPUs (AMD EPYC).", "HSE06-D3(BJ) single point of a molecule in the DFT code, with a search for lower electronic states (2 atoms): 14 s on 8 vCPUs (AMD EPYC).", "ωB97M-V single point of a molecule in the DFT code, with a search for lower electronic states (2 atoms): 33 s on 8 vCPUs (AMD EPYC).", "HSE06-D3(BJ) single point, with a search for lower electronic states, 2 runs (96 to 98 atoms): 16 to 21 s each on one H200.", "ωB97M-V single point, with a search for lower electronic states, 2 runs (96 to 98 atoms): 38 to 39 s each on one H200.", "r²SCAN+rVV10 force constants by finite differences in the DFT code, 2 runs (96 to 98 atoms): 706 to 783 s each on 16 vCPUs (AMD EPYC 9755, Intel Xeon 6975P-C).", "r²SCAN+rVV10 force constants by finite differences in the DFT code (2 atoms): 20 s on 8 vCPUs (AMD EPYC)."]}